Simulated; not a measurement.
{"step": "Al(N(CH3)2)(iPr-amd)* → Al(N(CH3)2)* + iPr-amd*", "abbreviations": {"iPr-amd": "N,N'-diisopropylacetamidinate, C8H17N2"}, "face": "θ-CuAl₂(101)", "about": "Part of a network of reactions for the thermal atomic layer deposition of CuAl2 on itself. The slab was cut from the crystal at rev-vdW-DF2's lattice (a = 6.044, c = 4.870 Å), and is 6.3 Å thick, with its lowest 42% of atoms held and Al and Cu outermost. In rev-vdW-DF2 its surface energy is 20% above that of the lowest face that was tried, (001), at chemical potentials midway between those of the film's equilibria with its two neighbouring solids. In rev-vdW-DF2's tests of this slab with Cl, CO and an adatom, a finer k-mesh than the energies' moved an energy of adsorption by up to 0.03 eV (2.5%), a wider cell (where the site was the same) by 0.01 eV (1.1%), and more held layers by 0.11 eV (10.4%), where the percentages are of those energies' mean size. By rev-vdW-DF2's static energies this ending would take up more Al even at the film's Al-poor limit, so a lone fragment here binds to a face that would probably be partly covered. The film is taken to be this form of the crystal, though it may grow in another, or be amorphous.", "method": "Plane-wave PAW DFT in our DFT code. rev-vdW-DF2 made the structures and vibrations, from starts that learned potentials proposed, and r²SCAN+rVV10, optB88-vdW and RPBE are single points on those structures. optB88-vdW is close kin to rev-vdW-DF2, so their agreement shows little, and RPBE has no dispersion, so it binds large fragments too weakly. A star marks what is adsorbed. Each fragment is alone in its cell on a clean face, where a film that grows is crowded and rough. Energies are electronic, with no zero-point energy unless they say so. The slab is Al64Cu32, with its lowest 40 atoms held, in a cell of 1.88 nm² by 25 Å, with a dipole correction. Its k-mesh is 2×2 shifted for structures and 2×2 shifted for energies, which are extrapolated from a Gaussian smearing of 0.2 eV. Each energy had a search for lower electronic states. rev-vdW-DF2's also tested for a magnet, and the other methods have spin only where it found one. Wavenumbers are with the slab held still, so by the reduced mass the stretch of a bond to one of its atoms is too low, by up to about half where that atom is much the lighter. Reactants and products are each at their lowest found, and apart, from runs that aren't among those timed here. Atoms count as bonded within 1.22 times the sum of their covalent radii plus 0.1 Å, and hollows of different stacking aren't told apart.", "search": "The learned potential PET-MAD began 32 scans, and refined the lowest, which it also tried at 24 other places. Another learned potential climbed from 32 copies of the lowest tops. DFT tried 2 of the lowest paths, and a lower one may exist. Moves between sites and conformers are taken to be faster than the step. One calculator jumped between all these structures, which is the likely cause of any warning on its trajectory's energy.", "known_errors": ["Against 15 barriers of small molecules on Ru, Rh, Ir and NiAl, derived from measurements (three are those of functionals that match molecular beams, one of them RPBE), the mean absolute error was 0.41 eV (46% of the mean size) in rev-vdW-DF2, 0.50 (55%) in r²SCAN+rVV10, 0.35 (39%) in optB88-vdW and 0.16 (18%) in RPBE. On average rev-vdW-DF2 put the 7 from the gas 0.56 eV (77%) too low, the 5 splittings on the surface 0.29 eV (31%) too low and the 3 recombinations 0.28 eV (22%) too high. In rev-vdW-DF2, 29 differences between them of over 0.2 eV (0.87 on average) were 58% off, and 86% had the right sign. So rev-vdW-DF2 missed our pass mark (0.2 eV and 25%, with differences under 50% off and 85% right in sign). RPBE met it. Trends between faces are barely tested. No measured case had a halogen, a precursor or a large ligand, or was on Mo or a silicide.", "In all 26 whole reactions that were checked against tabulated enthalpies (of metal halides, carbonyls and RuO₄), all four methods put the way from the gaseous precursor to the film too far uphill, by a mean 1.6 to 1.9 eV a molecule (47% to 57% of the mean size). Their spread doesn't show this error, and how it's shared among the steps is unknown.", "A random 162 steps were searched again on PET-MAD alone, about three times as hard and from another seed. In rev-vdW-DF2 its top was over 0.1 eV lower (about 14% of a typical barrier) in 24, and that much higher in 11. Only 10 of the lower ones were converged saddles that lead to the products, and those were at most 0.5 eV lower.", "As a test of the program alone, VASP made r²SCAN+rVV10 single points on the same structures for 1099 steps of smaller fragments without spin. Its barriers differed from our DFT code's by a mean 0.004 eV (0.6% of their mean size), and by at most 0.03."], "outcome": "The top is a saddle that was converged on DFT's forces, with a negative curvature along its mode. DFT relaxations from its two sides gave the structures before and after it. Those could stop at 0.05 eV/Å, so either may be a shelf and no true minimum. It's the highest point of a path of several stages, not all of which DFT followed.", "top_above_the_reactants_eV": {"rev-vdW-DF2": 1.57, "r²SCAN+rVV10": 2.13, "optB88-vdW": 1.5, "RPBE": 1.62, "range": "0.63 eV, 37% of their mean size (0.63 eV without RPBE)"}, "reaction_energy_eV": {"rev-vdW-DF2": 0.58, "r²SCAN+rVV10": 0.62, "optB88-vdW": 0.71, "RPBE": 0.91, "range": "0.33 eV, 47% of their mean size (0.13 eV without RPBE)", "signs": "agree"}, "rates": {"about": "By transition-state theory, at kT/h over the highest in free energy of the top and the two sides, with no tunnelling, diffusion or count of equivalent paths. Where two fragments meet, a constant is per site, and is to be multiplied by both coverages. The adsorbate's atoms vibrate harmonically on a rigid slab, with imaginary modes and those under 50 cm⁻¹ raised to that, which understates the entropy of what is loosely bound.", "°C": [200, 300, 400], "forward": {"rev-vdW-DF2_zero_point_change_to_the_top_eV": -0.05, "rev-vdW-DF2_prefactor_over_the_top_at_300_°C_per_s": "1.2e+12", "log10_rate_constant_per_s": {"rev-vdW-DF2": [-4.2, -1.3, 0.7], "r²SCAN+rVV10": [-10.1, -6.2, -3.5], "optB88-vdW": [-3.4, -0.7, 1.2], "RPBE": [-4.7, -1.7, 0.4], "range": [6.7, 5.5, 4.7], "range_without_RPBE": [6.7, 5.5, 4.7]}}, "backward": {"rev-vdW-DF2_zero_point_change_to_the_top_eV": 0.0, "rev-vdW-DF2_prefactor_over_the_top_at_300_°C_per_s": "1.1e+12", "log10_rate_constant_per_s": {"rev-vdW-DF2": [1.4, 3.3, 4.6], "r²SCAN+rVV10": [-3.9, -1.1, 0.8], "optB88-vdW": [3.7, 5.1, 6.2], "RPBE": [4.6, 5.9, 6.8], "range": [8.5, 7.0, 6.0], "range_without_RPBE": [7.6, 6.2, 5.4]}}}, "in_rev-vdW-DF2": {"apart": {"Al(N(CH3)2)(iPr-amd)*": "Al to 1 Al and 1 Cu; N to 1 Al", "Al(N(CH3)2)*": "Al to 5 Al and 1 Cu; N to 1 Al", "iPr-amd*": "C to 1 Al; N to 1 Al and 1 Cu; N to 1 Al"}, "along_the_path": {"before": {"eV_against_the_top_on_the_structures_mesh": -0.74, "parting_Al1–N18_Å": 1.9, "bonded": "Al to 2 Al and 1 Cu; N to 1 Al (×2)"}, "top": {"eV_against_the_top_on_the_structures_mesh": 0.0, "parting_Al1–N18_Å": 2.88, "bonded": "Al to 4 Al and 1 Cu; C to 1 Al; N to 1 Al (×3)"}, "after": {"eV_against_the_top_on_the_structures_mesh": 0.0, "parting_Al1–N18_Å": 3.09, "bonded": "Al to 4 Al and 1 Cu; C to 1 Al; N to 1 Al (×3)"}}, "at_the_top": {"bonds_to_the_slab_Å": {"Al1–Cu(s)": [2.39], "Al1–Al(s)": [2.74, 2.74, 2.91, 2.94], "C6–Al(s)": [2.44], "N7–Al(s)": [1.96], "N18–Al(s)": [2.08], "N33–Al(s)": [2.15]}, "own_bonds_Å": {"C2–C6": 1.5, "C6–N7": 1.33, "N7–C8": 1.46, "C8–C10": 1.53, "C8–C14": 1.53, "C6–N18": 1.35, "N18–C19": 1.48, "C19–C21": 1.53, "C19–C25": 1.53, "Al1–N33": 1.98, "C29–N33": 1.48, "N33–C34": 1.48}, "bader_charge_e": -0.77, "bader_charges_e": {"Al1": 1.07, "C2": 0.01, "C6": 0.97, "N7": -1.36, "C8": 0.36, "C10": 0.02, "C14": 0.02, "N18": -1.32, "C19": 0.37, "C21": 0.01, "C25": 0.01, "C29": 0.29, "N33": -1.47, "C34": 0.29}, "work_function_eV": {"clean": 4.58, "with_it": 3.48}, "d_band_centre_of_the_bonded_atoms_when_clean_eV": -3.3, "largest_move_of_a_slab_atom_Å": 0.97, "wavenumbers_cm-1": "19 45 57 71 87 89 98 106 117 119 127 139 156 158 175 191 210 215 231 235 239 250 254 261 275 287 295 322 363 373 384 414 434 473 487 523 576 666 784 799 863 881 896 896 914 920 922 992 1006 1020 1060 1073 1100 1107 1112 1115 1131 1138 1161 1197 1202 1304 1307 1330 1338 1340 1345 1350 1359 1366 1381 1391 1405 1421 1423 1425 1426 1429 1431 1435 1439 1440 1444 1446 1449 1452 1454 1502 2856 2887 2890 2913 2917 2923 2936 2936 2940 2945 2954 2981 2984 2990 2999 3000 3002 3004 3006 3007 3013 3017 3087", "structure_Å": "Al1 0.00 0.00 1.29; C2 2.17 2.40 4.83; H3 2.05 3.43 5.21; H4 1.46 1.76 5.37; H5 3.18 2.07 5.05; C6 1.89 2.37 3.35; N7 2.80 2.41 2.38; C8 4.25 2.42 2.55; H9 4.64 2.49 1.51; C10 4.84 1.13 3.12; H11 5.94 1.17 3.06; H12 4.56 0.95 4.17; H13 4.51 0.26 2.52; C14 4.76 3.67 3.28; H15 5.85 3.75 3.16; H16 4.31 4.58 2.85; H17 4.54 3.65 4.36; N18 0.64 2.34 2.84; C19 -0.51 2.68 3.70; H20 -0.11 3.18 4.60; C21 -1.42 3.69 3.01; H22 -1.91 3.25 2.13; H23 -2.22 4.02 3.70; H24 -0.86 4.58 2.68; C25 -1.28 1.45 4.16; H26 -1.76 0.94 3.30; H27 -0.62 0.72 4.67; H28 -2.08 1.73 4.86; C29 1.73 -1.24 3.28; H30 2.44 -0.53 2.83; H31 1.30 -0.78 4.19; H32 2.28 -2.14 3.58; N33 0.67 -1.57 2.30; C34 -0.30 -2.49 2.92; H35 -1.11 -2.72 2.21; H36 0.19 -3.44 3.20; H37 -0.75 -2.05 3.83; Al(s) -0.37 -1.40 -1.03; Cu(s) 1.77 0.13 -0.31; Al(s) -2.18 1.03 0.00; Al(s) 1.48 2.48 0.94; Al(s) 1.63 -2.32 0.53"}}, "notes": ["Whatever has over nine atoms other than H is in a wider cell than the rest. Each energy is taken against its own cell's clean slab."], "doubts": ["Some of these results are doubtful; see the notes after them."], "notes_on_the_results": {"doubts": ["On a rigid slab the saddle has no imaginary mode, so its lowest one is left out of the rates.", "The top moves an atom of the slab by 0.97 Å, so it doesn't simply lie on the face as that was cut."]}, "run_times": ["a search for a fragment's poses with the learned potential PET-MAD (133 atoms): 1,973 s on 16 vCPUs (Intel Xeon).", "a search for a step's saddles with the learned potential PET-MAD (133 atoms): 3,279 s on 16 vCPUs (Intel Xeon).", "rev-vdW-DF2 search for a saddle and its ends in our DFT code, with the learned potential PET-MAD choosing the steps, 2 runs (133 atoms): 1,919 to 2,107 s each on 16 vCPUs (Intel Xeon).", "rev-vdW-DF2 relaxation of a slab in our DFT code (96 atoms): 142 s on 16 vCPUs (Intel Xeon).", "rev-vdW-DF2 single point on a slab in our DFT code, with a search for lower electronic states, 3 runs (96 to 133 atoms): 40 to 200 s each on 16 vCPUs (AMD EPYC, Intel Xeon).", "r²SCAN+rVV10 single point on a slab in our DFT code, with a search for lower electronic states, 2 runs (96 to 133 atoms): 112 to 136 s each on 16 vCPUs (AMD EPYC, Intel Xeon).", "optB88-vdW single point on a slab in our DFT code, with a search for lower electronic states, 2 runs (96 to 133 atoms): 31 to 71 s each on 16 vCPUs (AMD EPYC).", "RPBE single point on a slab in our DFT code, with a search for lower electronic states, 2 runs (96 to 133 atoms): 27 to 31 s each on 16 vCPUs (AMD EPYC).", "searches for saddles and their ends with a learned potential, and not DFT (133 atoms): 34 s on one shared H100.", "rev-vdW-DF2 force constants of an adsorbate by finite differences in our DFT code, 7 runs (133 atoms): 589 to 2,001 s each on 16 vCPUs (AMD EPYC, Intel Xeon)."]}